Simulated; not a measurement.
{"material": "amorphous Al₄₉Si₃₃B₁₈ oxynitride with 39% N", "nominal_atomic_percent": {"Al": 20.47, "B": 7.52, "N": 22.7, "O": 35.51, "Si": 13.79}, "how_its_cells_were_made": "The learned potential PET-MAD-S 1.6 cooled 6 melts of about 101 atoms (starting temperature 4100 to 4400 K) at 110 to 120 K/ps, with its pressure corrected to DFT's, to 45% of their starting temperature, and then to 300 K in a few ps. VASP, in r²SCAN+rVV10 without spin, then relaxed each glass's atoms and volume at 0 K. Springs kept the hot anions from pairing. So fast a quench leaves more disorder than a real glass has, and the composition may really crystallise or unmix.", "caution": "Some of these results are doubtful; see the notes after them.", "cells": 6, "density": {"method": "The volume that VASP's r²SCAN+rVV10 gave after the learned potential's quench.", "known_error": "It was 4% from the measured density (root mean square) in 45 oxide glasses and dense films.", "g_per_cm3": 2.84}, "thermal_conductivity": {"method": "Calculated by the harmonic theory of Allen and Feldman, in r²SCAN+rVV10 without spin, by our plane-wave PAW DFT code. That relaxed each cell's atoms again at its volume, to 0.003 eV/Å, and found its force constants by perturbation theory, at 500 eV and Γ. They were interpolated to 4×4×4 wavevectors, with the long-ranged forces of the Born charges. A mode's diffusivity sums its couplings to the others by the heat flux, and we gave that sum's delta function a Gaussian's standard deviation of 1.6 to 1.7 meV, which is four spacings of the lower half of the modes. The modes have Bose–Einstein statistics, and the structure is frozen at every temperature. Anharmonicity, the long free paths of sound waves, any electrons' heat and a film's interfaces are left out.", "known_error": "It usually reads low, and it failed its check on films. For about 55 bulk oxide glasses at room temperature, it gave a median 0.8 of the measured value, and 0.65 to 1.1 for eight in ten. About a quarter of those were measured as diffusivities, which we multiplied by our own heat capacities. For 19 oxide and nitride films the median was 0.8 too, but that range was 0.5 to 1.6, and it predicted the changes between one laboratory's films no better than assuming none. In–Zn and In–Ga–Zn oxides read 0.45 to 0.75, and no oxide of Hf or Zr could be checked. Other temperatures are nearly unchecked, and the cold values can be much lower still, as Si₃N₄'s was at 100 K.", "numerical_tests": "In tests on three to fourteen oxide cells each, other k-points, a higher cutoff or HSE06 moved the value at 300 K by under 2%. Twice the atoms moved Al₂O₃'s by 2%, and SiO₂'s by −1 ± 8%. VASP's force constants, with our own sum, agreed within 3% in two cells.", "cautions": ["Some of these results are doubtful; see the notes after them."], "at_300_k_w_per_m_k": 1.2, "its_standard_error_over_the_cells": 0.03, "by_cell_at_300_k_w_per_m_k": {"1": 1.07, "2": 1.31, "3": 1.22, "4": 1.21, "5": 1.2, "6": 1.21}, "thermal_diffusivity_at_300_k_mm2_per_s": 0.552, "by_temperature_w_per_m_k": {"100 K": 0.479, "150 K": 0.746, "200 K": 0.946, "250 K": 1.09, "300 K": 1.2, "400 K": 1.35, "500 K": 1.43, "600 K": 1.49}, "notes_on_the_results": {"cautions": ["In cells 2 and 3, halving or doubling the Gaussian changes the value at 100 K by 11 to 13%."]}}, "minimum_thermal_conductivity": {"method": "Cahill and Pohl's formula, for comparison, with the speeds of sound from Voigt's averages of VASP's r²SCAN+rVV10 elastic constants. For those a learned potential proposed how the ions follow a strain.", "known_error": "For about 75 oxides and nitrides, the value at 300 K was a median 1.0 times the measured one, and 0.7 to 1.6 for eight in ten. Such cells' Young's moduli average about a fifth under the measured ones, so the speeds are probably a tenth low.", "longitudinal_and_transverse_speeds_km_per_s": [8.37, 4.66], "at_300_k_w_per_m_k": 1.4, "at_high_temperature_w_per_m_k": 2.0}, "thermodynamics": {"method": "Our harmonic sums over the same r²SCAN+rVV10 modes of our DFT code, at constant volume.", "known_error": "They weren't checked against measurements. They leave out anharmonicity, expansion, the glass transition and the configurational entropy.", "heat_capacity_j_per_g_k": {"100 K": 0.218, "150 K": 0.385, "200 K": 0.535, "250 K": 0.663, "300 K": 0.768, "400 K": 0.924, "500 K": 1.03, "600 K": 1.1}, "vibrational_entropy_at_300_k_j_per_k_and_mole_of_atoms": 12.0, "zero_point_energy_mev_per_atom": 105.0}, "vibrations": {"method": "Our sums over the same harmonic r²SCAN+rVV10 modes and Allen–Feldman diffusivities of our DFT code, with the cells pooled. A participation ratio is 1 where all atoms share a mode's energy equally.", "known_error": "They weren't checked against measurements. In four cells of various glasses, VASP's wavenumbers agreed within about 5 cm⁻¹ (root mean square). So small a cell describes the lowest band poorly, and overstates a localised mode's participation ratio.", "columns": ["per cent of the modes", "their mean diffusivity in mm²/s", "per cent of the conductivity at 300 K", "their mean participation ratio at Γ", "per cent of the infrared intensity at Γ, by the Born charges of every cell"], "by_wavenumber_per_cm": {"0 to 100": [2.1, 1.428, 9.0, 0.29, 0.2], "100 to 200": [9.7, 0.776, 22.3, 0.46, 1.2], "200 to 300": [13.2, 0.662, 23.9, 0.46, 2.3], "300 to 400": [12.9, 0.574, 18.3, 0.46, 5.1], "400 to 500": [11.0, 0.459, 10.8, 0.45, 7.4], "500 to 600": [9.6, 0.391, 6.7, 0.41, 8.5], "600 to 700": [10.0, 0.3, 4.4, 0.36, 12.1], "700 to 800": [7.8, 0.229, 2.1, 0.28, 10.5], "800 to 900": [7.0, 0.209, 1.3, 0.19, 15.0], "900 to 1000": [5.1, 0.182, 0.6, 0.13, 8.8], "1000 to 1100": [4.6, 0.166, 0.4, 0.12, 9.1], "1100 to 1200": [2.9, 0.127, 0.1, 0.07, 5.0], "1200 to 1300": [1.7, 0.122, 0.1, 0.05, 5.0], "1300 to 1400": [0.9, 0.086, 0.0, 0.04, 3.2], "1400 to 1500": [0.8, 0.066, 0.0, 0.03, 3.4], "1500 to 1600": [0.2, 0.032, 0.0, 0.02, 0.9], "1700 to 1800": [0.1, 0.044, 0.0, 0.02, 0.7], "1800 to 1900": [0.2, 0.035, 0.0, 0.02, 1.3], "1900 to 2000": [0.1, 0.035, 0.0, 0.02, 0.5]}}, "dielectric_response": {"method": "Perturbation theory in r²SCAN+rVV10 by our DFT code, on a shifted 2×2×2 mesh, with the ions' part from the harmonic modes at Γ. One soft mode can dominate that part in a cell, so these are medians over every cell.", "known_error": "These weren't themselves checked against measurements. In 356 oxide cells both constants were a median 2% above those of a method in VASP, whose static constant erred by about 25% against measured oxides. That one was 1.6 to 1.8 times too high for five of nine films with much La or Zr, and only 0.4 to 0.6 of the four highest measured constants, those of Nb₂O₅, SrTa₂O₆, LaLuO₃ and a bismuth borate.", "electronic_dielectric_constant": 3.14, "static_dielectric_constant": 7.85, "mean_born_charges_e": {"Al": 2.8, "B": 2.02, "N": -2.18, "O": -1.9, "Si": 3.22}}, "notes_on_the_results": {"caution": ["In these cells, as last relaxed in r²SCAN+rVV10 by our DFT code, boron has only two neighbours within 2 Å at 7 of 46 sites. The learned potential's fast quench often leaves such atoms, which a real glass needn't have. In r²SCAN+rVV10, cells with them typically have a harmonic mode at 1,800 to 2,100 cm⁻¹, which cells without them lack."]}, "run_times": ["r²SCAN+rVV10 relaxation, perturbation theory with a field and Allen–Feldman sums in our DFT code, 6 runs (98 to 103 atoms): 315 to 411 s each on 16 vCPUs (AMD EPYC)."]}